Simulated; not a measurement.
{"formula": "MnCu2Au6", "space_group": "C2/m", "property": "magnetic ground state among collinear orders", "method": {"name": "r²SCAN", "program": "dft", "known_error": "On metals of V to Ni other than oxides and halides in our tests, it told rightly whether a magnet has a net moment or is an antiferromagnet in 82 of 96, made strong magnets' net moments 14% too large on average, and gave moments to 13 of 22 that have no magnetic order. Its competing phases and elements may have used any of our builds. Put on one zero, their energies agreed within 0.13 meV per atom in nine of ten, but about one magnetic run in fifty ended in another state."}, "notes": ["The moments are spins alone, and a site's is that within a sphere whose radius is about 0.4 of its atom's shortest bond.", "A label such as Au3 counts that element's sites, in the structure's order.", "The values with spin–orbit coupling rest on a further run, with no atom moved and the spins started along c. All the others leave it out.", "Plain r²SCAN's moments in the antiferromagnetic metals that we tested were about right where the measured ones are large, but 1 to 2 μB too high where those are about 2 μB or less. Plain r²SCAN also gives moments, small or large, to many metals that have no magnetic order."], "caution": "Some of these results are doubtful; see the notes after them.", "values": {"magnetic_order": "antiferromagnetic", "kind_of_order_is_decided_in_this_method": true, "net_moment_μB_per_formula_unit": 0.0, "site_moments_μB": {"Mn": [4.19, -4.19], "Au3": [0.05, -0.05]}, "with_spin_orbit": {"sizes_of_spin_moments_μB": {"Mn": 4.19}}, "without_it_on_the_same_k_points": {"sizes_of_spin_moments_μB": {"Mn": 4.2}}, "list_of_orders": [{"order": "the ground state's order (spins opposed in none of the Mn–Mn pairs at 4.07 Å, none at 4.82 Å and all at 8.41 Å)", "energy_meV_per_magnetic_atom": -5.5}, {"order": "parallel spins", "energy_meV_per_magnetic_atom": 0}, {"order": "spins opposed in half of the Mn–Mn pairs at 4.07 Å, 1/4 at 4.82 Å and all at 8.41 Å", "energy_meV_per_magnetic_atom": 12.1}, {"order": "spins opposed in none of the Mn–Mn pairs at 4.07 Å, all at 4.82 Å and all at 8.41 Å", "energy_meV_per_magnetic_atom": 13.5}, {"order": "spins opposed in all of the Mn–Mn pairs at 4.07 Å, half at 4.82 Å and none at 8.41 Å", "energy_meV_per_magnetic_atom": 19.5}]}, "structure": {"cell": {"a": 8.735, "b": 4.069, "c": 8.423, "beta": 105.18}, "sites": [["Mn", "2a", 0, 0, 0], ["Cu", "4i", 0.3284, 0, 0.7731], ["Au", "4i", 0.0012, 0, 0.3186], ["Au", "4i", 0.3327, 0, 0.4423], ["Au", "4i", 0.3373, 0, 0.1002]], "relaxed_in": "r²SCAN", "starting_structure": "a calculated one from the Alexandria database"}, "ground_state": {"method": "r²SCAN", "program": "dft", "energy_above_hull_meV_per_atom": 37}, "notes_on_the_results": {"notes": ["By their coarse meshes of k-points, the list's energies can be several meV off.", "Spins are parallel out to 8.14 Å, and opposed in all of the Mn–Mn pairs at 8.42 Å and in all at 8.65 Å. The spins form alternating (001) layers, 8.1 Å apart.", "This is the lowest state found from seven collinear starts. The list's distances and energies, per Mn, are from rougher runs with fewer k-points, on the structure relaxed from parallel spins. With the two compared states relaxed and with the full k-points, this state lies 7.0 meV per Mn below parallel spins. The list leaves out further states, from +19.4 up."]}}